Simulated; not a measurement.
{"material": "amorphous Ta₅₉Ge₂₁Hf₂₀ oxide", "family": "optical oxide films and glasses", "design": {"base": "Ta", "second": "Hf", "second_percent": 20, "third": "Ge", "third_percent": 21, "fourth": null, "fourth_percent": 0}, "nominal_atomic_percent": {"Ge": 6.37, "Hf": 6.07, "O": 69.65, "Ta": 17.91}, "method": "One cell of this glass, which learned potentials quenched from the melt and DFT then relaxed. One cell's values scatter about the glass's. Springs kept the hot anions from pairing. So fast a quench leaves more disorder than a real glass has, and the composition may really crystallise or unmix. VASP then calculated the cells in r²SCAN+rVV10 at one k-point, without spin. A cell counts as relaxed if no force is over 0.15 eV/Å. A learned potential proposes how the ions follow a strain or a field, and directions in which it slides are pinned. That can leave one cell's modulus a fifth too high. The moduli are Voigt's averages, an upper bound. Neighbours are counted within 1.32 times the cation's usual distance to its three nearest anions, and their means are over the cations. The mean bond length averages each kind of bond's median. The formation energy is from the elements' crystals and molecules, whose runs had their own cutoff and k-meshes, with no correction. The electrons' responses are plain r²SCAN's. The spectrum is of independent electrons on a finer mesh, with the empty bands raised by HSE06's shift. Tauc's line is fitted where α is 30,000 to 200,000 per cm, and no gap is given where it ends well below the cells' lowest transitions. The index is at 633 nm, from ε∞ in a finite field, with that spectrum's dispersion.", "check_against_measurements": {"summary": "Against measurements on dense films and bulk glasses of oxides and oxynitrides, this method's mean error, and its root-mean-square error in a change, were: density 1% low and 5% (45 cases); Young's modulus 18% low and 21% (29 cases); index 1% high and 3% (34 cases); dielectric constant κ 3% low and 37% (76 cases); Tauc gap 13% low and 23% (31 cases, and 1 with no value). Over amorphous materials of all sorts, they were 1% high and 2% for 50 bond lengths, and 1% high and 13% for 53 coordination numbers. No formation energy or thermal conductivity was compared.", "properties": {"density": {"bar": "met", "least_change_taken_as_resolved": "12%"}, "Young's modulus": {"bar": "missed, with an error in a change of 21% (23% among films), against a bar of 11% and 64% for predicting no change", "least_change_taken_as_resolved": "26%"}, "refractive index": {"bar": "missed, with an error in a change of 4.1% among films, against a bar of 3.5% and 19% for predicting no change", "least_change_taken_as_resolved": "7%"}, "dielectric constant κ": {"bar": "missed, with an error in a change of 37% (45% among films), against a bar of 15% and 90% for predicting no change", "least_change_taken_as_resolved": "57%"}, "Tauc gap": {"bar": "missed, with an error in a change of 23%, against a bar of 9% and 39% for predicting no change", "least_change_taken_as_resolved": "26%"}, "mean bond length": {"bar": "missed, with an error in a change of 2.7% among films, against a bar of 2% and 22% for predicting no change", "least_change_taken_as_resolved": "4%"}, "mean coordination number": {"bar": "missed, with an error in a change of 13% (15% among films), against a bar of 10% and 69% for predicting no change", "least_change_taken_as_resolved": "17%"}}}, "atoms_in_the_cell": {"Ge": 6, "Hf": 6, "O": 69, "Ta": 18}, "density_g_per_cm3": 7.234, "youngs_modulus_gpa": 99.223, "mean_coordination": 5.567, "mean_bond_length_angstrom": 1.967, "formation_energy_ev_per_atom": -2.895, "bulk_modulus_gpa": 75.377, "shear_modulus_gpa": 38.741, "failures": [], "structure_from_the_learned_potential": {"cubic_cell_side_angstrom": 11.071, "positions_angstrom": {"Ge": [[7.788, 4.954, 4.789], [1.393, 0.977, 9.485], [4.775, 1.982, 9.883], [1.253, 8.802, 4.72], [7.757, 3.783, 7.497], [5.389, 10.59, 7.802]], "Hf": [[3.479, 8.851, 1.787], [9.423, 9.99, 10.23], [4.243, 5.557, 1.481], [0.591, 10.669, 1.455], [6.879, 3.177, 2.494], [9.739, 8.137, 2.685]], "O": [[6.259, 2.952, 9.756], [8.61, 0.765, 10.232], [5.53, 0.556, 9.179], [9.863, 2.701, 4.658], [5.256, 0.037, 2.651], [1.442, 4.377, 4.471], [8.606, 6.875, 1.665], [6.896, 6.447, 4.649], [9.15, 0.025, 5.601], [1.744, 9.158, 0.447], [6.73, 0.217, 5.095], [5.882, 4.554, 1.4], [4.153, 1.784, 0.475], [2.295, 2.368, 2.957], [10.488, 6.541, 3.723], [6.149, 8.916, 4.945], [4.02, 8.968, 3.805], [0.206, 0.103, 10.517], [2.441, 7.058, 1.677], [9.766, 5.235, 10.794], [5.871, 7.029, 8.114], [4.462, 9.215, 8.368], [6.743, 1.789, 0.947], [8.335, 4.672, 3.127], [0.976, 5.605, 10.058], [4.414, 9.342, 0.157], [7.848, 8.812, 9.884], [0.855, 1.231, 4.908], [4.551, 5.497, 3.65], [2.984, 2.523, 5.645], [2.593, 10.86, 1.96], [6.941, 3.399, 4.678], [0.109, 6.561, 1.444], [3.496, 0.567, 4.255], [2.849, 7.402, 10.096], [3.303, 4.724, 10.899], [11.003, 1.313, 2.271], [9.942, 9.592, 1.167], [4.377, 7.035, 5.851], [1.453, 0.928, 7.72], [1.932, 7.211, 4.318], [8.551, 8.988, 3.937], [10.997, 4.231, 2.445], [5.009, 7.414, 2.13], [2.688, 4.734, 2.481], [10.961, 6.617, 7.864], [0.52, 9.273, 3.15], [1.446, 2.525, 10.266], [4.309, 4.483, 5.795], [8.523, 3.541, 0.997], [4.438, 0.06, 6.423], [7.921, 1.564, 3.223], [9.947, 9.842, 8.314], [0.502, 3.986, 8.34], [2.159, 9.963, 5.602], [8.562, 6.332, 8.691], [3.623, 2.774, 8.869], [2.841, 0.069, 9.843], [6.912, 9.831, 7.425], [10.834, 8.137, 10.073], [11.059, 8.576, 5.895], [8.767, 3.693, 8.954], [7.775, 2.174, 6.861], [8.509, 8.159, 6.674], [4.776, 2.787, 3.196], [6.179, 4.493, 7.593], [3.203, 5.335, 8.177], [8.631, 4.853, 6.321], [1.691, 9.056, 8.367]], "Ta": [[1.178, 5.896, 3.143], [5.043, 10.564, 4.472], [3.413, 3.836, 4.261], [0.365, 2.58, 3.564], [7.543, 7.801, 8.323], [0.055, 8.49, 7.785], [2.289, 4.115, 9.458], [7.811, 2.385, 10.679], [1.157, 7.283, 11.002], [10.297, 5.191, 8.965], [3.234, 9.261, 9.734], [8.282, 1.668, 5.031], [4.729, 5.662, 7.196], [5.209, 7.242, 4.176], [2.3, 0.809, 5.985], [3.789, 1.296, 2.271], [7.947, 9.63, 5.588], [9.501, 5.223, 1.563]]}}, "structure_relaxed_by_dft": {"cubic_cell_side_angstrom": 11.044, "positions_angstrom": {"Ge": [[7.772, 4.932, 4.825], [1.382, 0.979, 9.453], [4.754, 1.991, 9.848], [1.263, 8.785, 4.71], [7.697, 3.737, 7.525], [5.407, 10.585, 7.793]], "Hf": [[3.483, 8.864, 1.783], [9.38, 9.969, 10.204], [4.242, 5.573, 1.432], [0.585, 10.655, 1.442], [6.866, 3.168, 2.506], [9.709, 8.13, 2.643]], "O": [[6.237, 2.971, 9.735], [8.593, 0.773, 10.225], [5.543, 0.559, 9.182], [9.845, 2.706, 4.656], [5.244, 11.043, 2.65], [1.438, 4.345, 4.427], [8.574, 6.885, 1.598], [6.835, 6.401, 4.71], [9.162, 0.009, 5.582], [1.758, 9.145, 0.439], [6.738, 0.206, 5.077], [5.867, 4.555, 1.417], [4.129, 1.792, 0.466], [2.306, 2.361, 2.951], [10.397, 6.467, 3.621], [6.142, 8.888, 4.927], [3.971, 8.939, 3.819], [0.209, 0.089, 10.484], [2.427, 7.05, 1.691], [9.796, 5.18, 10.789], [5.842, 7.009, 8.089], [4.477, 9.197, 8.322], [6.703, 1.793, 0.958], [8.311, 4.676, 3.154], [0.995, 5.617, 9.992], [4.431, 9.368, 0.163], [7.799, 8.796, 9.875], [0.849, 1.202, 4.879], [4.504, 5.505, 3.615], [2.977, 2.539, 5.632], [2.577, 10.844, 1.958], [6.921, 3.373, 4.685], [0.122, 6.554, 1.411], [3.499, 0.587, 4.247], [2.917, 7.379, 10.125], [3.304, 4.706, 10.853], [10.986, 1.328, 2.252], [9.912, 9.58, 1.155], [4.315, 7.038, 5.84], [1.421, 0.937, 7.689], [1.875, 7.164, 4.317], [8.534, 8.947, 3.922], [11.0, 4.209, 2.403], [4.999, 7.432, 2.122], [2.688, 4.709, 2.427], [10.896, 6.598, 7.836], [0.53, 9.244, 3.131], [1.431, 2.519, 10.262], [4.328, 4.477, 5.75], [8.485, 3.562, 1.019], [4.454, 0.086, 6.413], [7.925, 1.561, 3.21], [9.9, 9.819, 8.285], [0.492, 3.959, 8.315], [2.191, 9.931, 5.594], [8.507, 6.286, 8.712], [3.598, 2.754, 8.806], [2.85, 0.08, 9.785], [6.924, 9.812, 7.407], [10.802, 8.127, 10.035], [11.03, 8.572, 5.879], [8.732, 3.656, 8.97], [7.75, 2.132, 6.868], [8.506, 8.103, 6.675], [4.784, 2.774, 3.186], [6.132, 4.472, 7.6], [3.155, 5.322, 8.125], [8.606, 4.812, 6.364], [1.707, 8.998, 8.367]], "Ta": [[1.191, 5.87, 3.081], [5.03, 10.527, 4.488], [3.418, 3.825, 4.219], [0.379, 2.589, 3.561], [7.514, 7.775, 8.32], [0.051, 8.465, 7.777], [2.268, 4.098, 9.415], [7.792, 2.397, 10.668], [1.174, 7.274, 10.956], [10.248, 5.165, 8.954], [3.26, 9.245, 9.71], [8.272, 1.652, 5.03], [4.697, 5.651, 7.167], [5.17, 7.232, 4.174], [2.299, 0.822, 5.961], [3.799, 1.285, 2.262], [7.953, 9.589, 5.589], [9.472, 5.229, 1.601]]}}, "run_times": ["melt and quench on the learned potential PET-MAD-S 1.6 (with VASP's single points, to correct its pressure), 6 runs (99 to 102 atoms): 6,813 to 9,358 s each on 4 vCPUs (AMD EPYC).", "r²SCAN+rVV10 relaxation in VASP, 6 runs (99 to 102 atoms): 675 to 2,355 s each on 16 vCPUs (AMD EPYC, Intel Xeon).", "r²SCAN response to a field in VASP, 4 runs (99 to 102 atoms): 1,141 to 3,277 s each on 16 vCPUs (AMD EPYC, Intel Xeon).", "r²SCAN+rVV10 force constants in VASP, 4 runs (99 to 102 atoms): 903 to 1,805 s each on 16 vCPUs (AMD EPYC, Intel Xeon).", "r²SCAN+rVV10 elastic constants in VASP, 6 runs (99 to 102 atoms): 1,843 to 3,317 s each on 16 vCPUs (AMD EPYC).", "HSE06 levels in VASP, 4 runs (99 to 102 atoms): 242 to 320 s each on 16 vCPUs (AMD EPYC, Intel Xeon).", "r²SCAN optical spectrum in VASP, 4 runs (99 to 102 atoms): 569 to 1,512 s each on 16 vCPUs (AMD EPYC, Intel Xeon).", "r²SCAN response to a field in VASP (again, by damped steps, as the Born charges had missed their sum rule) (102 atoms): 4,341 s on 16 vCPUs (AMD EPYC)."]}